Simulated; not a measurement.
{"formula": "Zr2Ni2InSb", "space_group": "I-42d", "property": "infrared spectrum", "method": {"name": "r²SCAN, from the harmonic vibrations at Γ and the Born charges", "program": "dft", "known_error": "In our tests of r²SCAN on 200 measured infrared and Raman lines of 41 crystals, half of the frequencies were within 1.6% and nine in ten within 7%, soft ones worst, but no intensity was compared with a measurement."}, "notes": ["By symmetry, the optical modes are 2A1 + 4B1, seen in Raman spectra alone; 4B2 + 10E, seen in both Raman and infrared spectra; and 3A2, seen in neither.", "Only a few kinds of bond are examined in naming a mode's motion, so it may also stretch others.", "The lines are at their harmonic, transverse frequencies. Stability away from Γ wasn't calculated. Intensities are areas, averaged over directions and for a mole of the formula as it's written. A relative one has the largest as 100, and is null where symmetry forbids the line. Brackets give the direction of the field that is absorbed. Only the main shares of the kinetic energy are given.", "The values leave out spin–orbit coupling.", "The remaining notes are on the crystal's structure and ground state.", "In an intermetallic compound, boride, carbide or silicide of a transition metal, the gap in r²SCAN can be too wide as well as too narrow."], "values": {"infrared_active_lines": 14, "strongest_line_cm-1": 222, "its_intensity_km_per_mol": 672, "total_intensity_km_per_mol": 1905, "highest_polar_longitudinal_frequency_cm-1": 253, "lines": [{"frequency_cm-1": 96, "symmetry": "B1", "relative_intensity": null, "raman_active": true, "kinetic_energy": "Zr 41%, In 35%, Sb 24%"}, {"frequency_cm-1": 98, "symmetry": "E (⊥ c)", "relative_intensity": 0, "raman_active": true, "kinetic_energy": "In 52%, Zr 35%"}, {"frequency_cm-1": 103, "symmetry": "E (⊥ c)", "relative_intensity": 0, "raman_active": true, "kinetic_energy": "Zr 39%, In 39%, Sb 22%"}, {"frequency_cm-1": 112, "symmetry": "E (⊥ c)", "relative_intensity": 0, "raman_active": true, "kinetic_energy": "Sb 59%, Zr 32%"}, {"frequency_cm-1": 140, "symmetry": "B2 (∥ c)", "relative_intensity": 0, "raman_active": true, "kinetic_energy": "Sb 48%, In 38%"}, {"frequency_cm-1": 142, "symmetry": "B1", "relative_intensity": null, "raman_active": true, "kinetic_energy": "Sb 51%, In 36%"}, {"frequency_cm-1": 169, "symmetry": "E (⊥ c)", "relative_intensity": 0, "raman_active": true, "kinetic_energy": "Ni 59%, Zr 28%"}, {"frequency_cm-1": 173, "symmetry": "E (⊥ c)", "relative_intensity": 0, "raman_active": true, "kinetic_energy": "Ni 65%, Zr 31%"}, {"frequency_cm-1": 179, "symmetry": "A1", "relative_intensity": null, "raman_active": true, "kinetic_energy": "Zr 90%"}, {"frequency_cm-1": 179, "symmetry": "A2", "relative_intensity": null, "raman_active": false, "kinetic_energy": "Zr 89%"}, {"frequency_cm-1": 192, "symmetry": "E (⊥ c)", "relative_intensity": 0, "raman_active": true, "kinetic_energy": "Zr 36%, In 34%, Sb 19%"}, {"frequency_cm-1": 193, "symmetry": "B2 (∥ c)", "relative_intensity": 0, "raman_active": true, "kinetic_energy": "In 35%, Zr 34%, Sb 21%"}, {"frequency_cm-1": 200, "symmetry": "A2", "relative_intensity": null, "raman_active": false, "kinetic_energy": "Ni 90%", "motion": "stretches Ni–Sb"}, {"frequency_cm-1": 201, "symmetry": "A1", "relative_intensity": null, "raman_active": true, "kinetic_energy": "Ni 90%"}, {"frequency_cm-1": 218, "symmetry": "E (⊥ c)", "relative_intensity": 35, "raman_active": true, "kinetic_energy": "Zr 49%, Ni 24%, In 23%"}, {"frequency_cm-1": 221, "symmetry": "B2 (∥ c)", "relative_intensity": 18, "raman_active": true, "kinetic_energy": "Ni 81%", "motion": "stretches Ni–Sb"}, {"frequency_cm-1": 221, "symmetry": "B1", "relative_intensity": null, "raman_active": true, "kinetic_energy": "Zr 43%, Sb 25%, Ni 24%"}, {"frequency_cm-1": 222, "symmetry": "E (⊥ c)", "relative_intensity": 100, "raman_active": true, "kinetic_energy": "Ni 51%, Zr 28%, Sb 19%", "motion": "stretches Ni–Sb"}, {"frequency_cm-1": 223, "symmetry": "B1", "relative_intensity": null, "raman_active": true, "kinetic_energy": "Ni 63%, In 21%, Zr 16%"}, {"frequency_cm-1": 225, "symmetry": "A2", "relative_intensity": null, "raman_active": false, "kinetic_energy": "Ni 99%"}, {"frequency_cm-1": 226, "symmetry": "B2 (∥ c)", "relative_intensity": 75, "raman_active": true, "kinetic_energy": "Ni 75%, Zr 24%"}, {"frequency_cm-1": 229, "symmetry": "E (⊥ c)", "relative_intensity": 16, "raman_active": true, "kinetic_energy": "Zr 41%, Ni 34%"}, {"frequency_cm-1": 230, "symmetry": "E (⊥ c)", "relative_intensity": 37, "raman_active": true, "kinetic_energy": "Zr 46%, Ni 29%, Sb 24%"}]}, "structure": {"cell": {"a": 6.107, "c": 12.239}, "sites": [["Zr", "8c", 0, 0, 0.2459], ["Ni", "8d", 0.2598, 0.25, 0.125], ["In", "4a", 0, 0, 0], ["Sb", "4b", 0, 0, 0.5]], "relaxed_in": "r²SCAN", "starting_structure": "a calculated one from the Open Quantum Materials Database"}, "ground_state": {"method": "r²SCAN", "program": "dft", "energy_above_hull_meV_per_atom": 0, "magnetic_order": "none"}, "notes_on_the_results": {"notes": ["The Born charges, as means over directions and each element's atoms, are 2.75 for Zr, −3.69 for Ni, 0.71 for In and 1.19 for Sb."]}, "run_times": {"this_property": ["r²SCAN DFPT Γ-point phonons, permittivity and Born charges with their ground state (12 atoms, 200 k-points, further k-points of its own for the field's response): 2.7 min on 16 vCPUs (AMD EPYC)."]}}